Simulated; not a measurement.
{"material": "A free film of monoclinic (P2₁/c) Hf0.5Zr0.5O2 with (001) faces, 4 layers of cations thick, at its crystal's own lattice, with 2 × (H2O taken up) on each face of the cell", "series": ["A free film of monoclinic (P2₁/c) Hf0.5Zr0.5O2 with (001) faces, 4 layers of cations thick, at its crystal's own lattice, with both faces ended alike. What changes is the ending.", "A free film of monoclinic (P2₁/c) Hf0.5Zr0.5O2 with (001) faces, at its crystal's own lattice, with 2 × (H2O taken up) on each face of the cell. What changes is the thickness.", "A free film of a compound in the phase monoclinic (P2₁/c) with (001) faces, 4 layers of cations thick, at its crystal's own lattice, with 2 × (H2O taken up) on each face of the cell. What changes is the compound.", "A free film of Hf0.5Zr0.5O2 with faces that come from the fluorite cube's {100}, 4 layers of cations thick, at its crystal's own lattice, with 2 × (H2O taken up) on each face of the cell. What changes is the phase and its face."], "method": "Plane-wave PAW DFT in VASP 6.6.1, with static nuclei and a 600 eV cutoff, on a neutral periodic film of Hf4Zr4O20H8 with 14 Å of vacuum and a dipole correction. It was cut from the crystal's r²SCAN+rVV10 structure (indexed on a cell of 5.109, 5.208 and 5.269 Å at 90.0°, 99.2° and 90.0°), with a face of 5.109 × 5.208 Å at 90.0°. Hf and Zr fill alternate planes, which cross the film. Energies are on a 2×2 k-mesh that is shifted off Γ. Levels are on a 2×2 one with Γ, which can miss a band's edge, and so are HSE06's energies, as differences from r²SCAN+rVV10's. One-shot HSE06 is HSE06's energy and levels on r²SCAN+rVV10's orbitals, without self-consistency. There is no vibrational energy, substrate or electrode. The learned potential PET-MAD, with an electrostatic term of ours, relaxed 1194 arrangements of a face on 1 cut of the crystal, with the inside held, and then 48 whole films. It also relaxed 1 start made from the forms that like films take at another thickness or strain, in a smaller cell or in a like compound, or from its own with Hf and Zr exchanged. With steps from PET-MAD, r²SCAN+rVV10 relaxed 4 structures, and this is the lowest that keeps the phase. The others ended +0.03, +0.07 and +0.08 eV from it. No larger cell was searched, and no other phase unless this film or a like one fell into it. Every atom was free, with no symmetry. The other functionals' values are single points on that structure and on its crystal's. By our own marks, a film keeps its phase if at most a twentieth of its middle layers' bonds break, as few are new, and as vectors they lie within 0.42 Å of the crystal's on average. A bond that moves by over 1.2 Å counts as broken.", "known_errors": ["r²SCAN+rVV10's adsorption energies of water, with no vibrations, against 10 heats measured on oxides' powders: 39% off on average (our mark is 25%), and 10 are too large in size; the changes between them are 59% off (mark 50%), and 26 of 33 go the right way. This missed our marks.", "r²SCAN+rVV10's adsorption energies of water and ammonia, with no vibrations, against 6 from thermal desorption off single faces of TiO2 and MgO: 24% off on average (our mark is 25%), and 5 are too large in size; the changes between them are 40% off (mark 50%), and 6 of 6 go the right way. This met our marks.", "r²SCAN+rVV10's surface energies with water, against 7 measured on powders: 62% off on average (our mark is 25%), and 0 are too large in size; the changes between them are 92% off (mark 50%), and 13 of 17 go the right way. This missed our marks.", "The crystals' ionisation energies in HSE06, one-shot or self-consistent, against 9 from photoemission on oxides and GaN: 7% off on average (our mark is 10%), and 3 are too large in size; the changes between them are 71% off (mark 50%), and 24 of 27 go the right way. This missed our marks.", "A search with twice the effort, from another seed, found a lower form, by over 0.02 J/m², in 3 of 34 films with an ending or moved ions that keep their phase. The largest gain was 0.09 J/m², or 8% of their mean surface energy.", "The records give the forms so found, but a film with no such start may have missed as much.", "With hydrogen on the faces, the levels depend on which of several nearly tied arrangements is lowest. In 33 of our first 94 watered films with several forms, those within 0.1 eV of each other differed by over 0.5 eV in the vacuum's step, and by up to 1.9 eV, or 30% of an ionisation energy.", "In PBEsol, Quantum ESPRESSO's energies for each area differ from VASP's by 1.1% on average, in 82 of our bare films.", "On average over the 306 of our bare Hf0.5Zr0.5O2 films that had both, one-shot HSE06 differs from self-consistent HSE06 by 0.2% in the energy for each area, +0.05 eV (+0.6%) in the ionisation energy and +0.13 eV (+2.4%) in the gap."], "thickness_at_the_crystal's_density_nm": 1.04, "r²SCAN+rVV10_phase": "Of the 42 bonds that its middle has as cut, it has broken 0, and it has made 0 new. As vectors they lie 0.06 Å from the crystal's. The coordination there is 6.7. So it keeps its phase.", "energies": {"about": "The film's energy over that of its crystal and the gases, for the area of its two faces, so it's their mean. The cell takes up 4 H2O, as free molecules at 0 K.", "surface_energy_J_per_m2": {"r²SCAN+rVV10": -0.048, "r²SCAN": -0.091, "PBEsol": -0.139, "LDA": -0.395, "one-shot HSE06": 0.03, "HSE06": 0.024}, "the_compound's_usual_phase": "monoclinic (P2₁/c)", "the_film's_energy_over_that_phase's_crystal_and_the_gases_meV_per_cation": {"r²SCAN+rVV10": -19.3, "r²SCAN": -37.3, "PBEsol": -57.7, "LDA": -163.7, "one-shot HSE06": 12.5, "HSE06": 10.2}, "its_own_crystal's_part_of_that_meV_per_cation": {"r²SCAN+rVV10": 0.4, "r²SCAN": 0.3, "PBEsol": 0.1, "LDA": 0.3, "one-shot HSE06": 0.1, "HSE06": 0.1}, "coverage": "7.52 × (H2O taken up) per nm²", "energy_of_the_change_from_the_bare_film_eV": {"for": "each (H2O taken up)", "r²SCAN+rVV10": -1.61, "r²SCAN": -1.439, "PBEsol": -1.441, "LDA": -1.894, "one-shot HSE06": -1.235, "HSE06": -1.238, "methods_agree_on_the_sign": "yes"}}, "r²SCAN+rVV10_stress": {"about": "The film's stress beyond its crystal's, as the mean of its two faces. It's positive where a face would shrink, and x is along the cell's first axis.", "surface_stress_N_per_m": {"xx": 0.08, "yy": 1.4, "xy": 0.59}}, "levels_eV": {"the_top's_vacuum_over_the_bottom's": {"r²SCAN+rVV10": 0.18, "r²SCAN": 0.18, "PBEsol": 0.17, "LDA": 0.16, "HSE06": 0.17}, "about_the_edges": "Against the vacuum beside each face. The film's own edges are its last filled and first empty levels, wherever in the film they lie. The crystal's edges are those of the bulk, placed by the mean potential at the middle layers' cations, so they leave out surface states and confinement.", "the_film's_own_edges": {"r²SCAN+rVV10": {"top": {"ionisation_energy": 6.55, "electron_affinity": 2.09}, "bottom": {"ionisation_energy": 6.37, "electron_affinity": 1.91}, "gap": 4.46}, "one-shot HSE06": {"top": {"ionisation_energy": 7.3, "electron_affinity": 1.63}, "bottom": {"ionisation_energy": 7.12, "electron_affinity": 1.45}, "gap": 5.67}, "HSE06": {"top": {"ionisation_energy": 7.27, "electron_affinity": 1.69}, "bottom": {"ionisation_energy": 7.1, "electron_affinity": 1.51}, "gap": 5.58}}, "the_crystal's_edges": {"r²SCAN+rVV10": {"top": {"ionisation_energy": 6.42, "electron_affinity": 2.1}, "bottom": {"ionisation_energy": 6.24, "electron_affinity": 1.92}, "gap": 4.32}, "one-shot HSE06": {"top": {"ionisation_energy": 7.16, "electron_affinity": 1.65}, "bottom": {"ionisation_energy": 6.98, "electron_affinity": 1.47}, "gap": 5.51}, "HSE06": {"top": {"ionisation_energy": 7.13, "electron_affinity": 1.72}, "bottom": {"ionisation_energy": 6.95, "electron_affinity": 1.54}, "gap": 5.41}}, "change_in_the_crystal's_ionisation_energy_from_the_bare_film_as_the_faces'_mean": {"r²SCAN+rVV10": -1.39, "one-shot HSE06": -1.38, "HSE06": -1.4, "methods_agree_on_the_sign": "yes"}}, "r²SCAN+rVV10_structure": {"about": "Coordinations are Hoppe's effective ones, with their weighted bond lengths. An anion's charge is Bader's, with its hydrogens'. A face's anions are those down to 1.2 Å under its outer layer of cations.", "space_group_within_0.05_A": "P1", "its_cut_leaves_two_like_faces": true, "the_crystal": {"coordination": 6.7, "bond_A": 2.134, "bader_charge_e": 2.66, "anions": ["4 O on 3 cations at 2.09 Å, -1.31 e", "4 O on 4 cations at 2.20 Å, -1.36 e"]}, "layers_of_cations_from_the_top": {"coordination": [6.6, 6.7, 6.7, 6.6], "bond_A": [2.139, 2.131, 2.131, 2.139], "bader_charge_e": [2.66, 2.66, 2.66, 2.66]}, "spacings_between_them_A": [2.632, 2.606, 2.629], "their_changes_from_the_crystal's_percent": [1.2, 0.2, 1.1], "each_face's_anions_and_any_foreign_ones_inside": {"top": ["1 O on 2 cations at 2.04 Å, -1.28 e", "1 O on 3 cations at 2.10 Å, -1.31 e", "2 OH on 2 cations at 2.19 Å, -0.70 e", "1 OH2 on 1 cation at 2.37 Å, +0.01 e"], "bottom": ["1 O on 2 cations at 2.04 Å, -1.28 e", "1 O on 3 cations at 2.10 Å, -1.31 e", "1 O on 4 cations at 2.21 Å, -1.35 e", "2 OH on 2 cations at 2.19 Å, -0.70 e", "1 OH2 on 1 cation at 2.34 Å, +0.02 e"]}, "cell_A": [[5.109, 0.0, 0.0], [0.0, 5.208, 0.0], [0.0, 0.0, 26.2]], "fractional_positions": {"O": "0.9107 0.7677 0.7336; 0.5949 0.2853 0.7000; 0.4313 0.7716 0.6889; 0.1100 0.1605 0.6698; 0.9872 0.6574 0.6322; 0.6366 0.2358 0.6037; 0.5415 0.7530 0.5931; 0.1922 0.3370 0.5682; 0.0788 0.8389 0.5314; 0.7216 0.2594 0.5039; 0.6252 0.7440 0.4945; 0.2744 0.1668 0.4680; 0.1601 0.6611 0.4311; 0.8051 0.2473 0.4054; 0.7098 0.7640 0.3948; 0.3664 0.3434 0.3671; 0.2445 0.8488 0.3297; 0.9198 0.2299 0.3099; 0.7539 0.7251 0.2981; 0.4472 0.2294 0.2664", "H": "0.5089 0.2458 0.7317; 0.8322 0.5975 0.7303; 0.0997 0.7460 0.7294; 0.2324 0.0201 0.6798; 0.1198 0.9881 0.3198; 0.2579 0.2520 0.2697; 0.5264 0.3997 0.2689; 0.8385 0.7727 0.2667", "Zr": "0.7443 0.9512 0.6574; 0.8545 0.5399 0.5573; 0.9359 0.9574 0.4578; 0.0146 0.5305 0.3566", "Hf": "0.3384 0.4705 0.6416; 0.4187 0.0444 0.5409; 0.4995 0.4621 0.4415; 0.6065 0.0491 0.3420"}}, "run_times": ["a crystal's r²SCAN+rVV10 relaxation in VASP, with steps from PET-MAD, 2 runs (12 atoms): 255 to 263 s each on 16 vCPUs (AMD EPYC).", "a search of the faces with the learned potential PET-MAD, 5 runs (24 to 36 atoms): 101 to 544 s each on 16 vCPUs (AMD EPYC, Intel Xeon).", "a film's r²SCAN+rVV10 relaxation in VASP, with steps from PET-MAD, 5 runs (24 to 36 atoms): 260 to 1,438 s each on 16 vCPUs (AMD EPYC, Intel Xeon).", "relaxations with the learned potential PET-MAD, 3 runs (24 to 36 atoms): 19 to 26 s each on 8 vCPUs (AMD EPYC, Intel Xeon).", "a film's single points in VASP, in r²SCAN+rVV10, r²SCAN, PBEsol and the LDA, with Bader's charges by critic2, 2 runs (24 to 36 atoms): 417 to 492 s each on 16 vCPUs (AMD EPYC).", "a film's one-shot HSE06 single point in VASP, after one in r²SCAN+rVV10, 2 runs (24 to 36 atoms): 246 to 291 s each on 16 vCPUs (AMD EPYC).", "a film's HSE06 single point in VASP, after one in r²SCAN+rVV10, 2 runs (24 to 36 atoms): 1,268 to 1,825 s each on 16 vCPUs (AMD EPYC).", "a crystal's single points in VASP, in r²SCAN+rVV10, r²SCAN, PBEsol and the LDA, with Bader's charges by critic2 (12 atoms): 230 s on 8 vCPUs (AMD EPYC).", "a crystal's one-shot HSE06 single point in VASP, after one in r²SCAN+rVV10, 3 runs (12 atoms): 151 to 210 s each on 8 vCPUs (AMD EPYC).", "a crystal's HSE06 single point in VASP, after one in r²SCAN+rVV10 (12 atoms): 619 s on 16 vCPUs (Intel Xeon).", "a crystal's single points in VASP, in r²SCAN+rVV10, r²SCAN, PBEsol and the LDA, with Bader's charges by critic2, 2 runs (12 atoms): 261 to 322 s each on 16 vCPUs (AMD EPYC).", "a crystal's HSE06 single point in VASP, after one in r²SCAN+rVV10, 2 runs (12 atoms): 861 to 929 s each on 32 vCPUs (AMD EPYC).", "a molecule's r²SCAN+rVV10 relaxation in VASP, and its single points in the other functionals (3 atoms): 457 s on 16 vCPUs (AMD EPYC)."]}